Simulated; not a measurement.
{"formula": "Hf2IrPt5", "space_group": "Pbam", "property": "orbital make-up of the electronic states", "method": {"name": "r²SCAN, with Löwdin's projections of the states", "program": "our DFT code", "known_error": "In our tests on 61 crystals, our DFT code and VASP agreed within 0.05 eV on a centre and 1 point on a share nine times in ten, but another choice of orbitals often changes a share by 10 to 60% of itself, and typically moves a centre by 0.1 eV, or by 0.3 for an early metal's d and 0.7 for a metal's p."}, "notes": ["Our DFT code projects the states on free atoms' orbitals, made orthogonal by Löwdin's method, and our own script averages over energy, so counts and shares are approximate.", "A shell's centre is the mean energy of the middle 80% of its filled states, over all its element's atoms, and its marks are the means around their 10% and 90% points. Its count includes its share of the bonds, so a formally empty shell has one too.", "Energies are from the Fermi level, and states are counted down to −12 eV, or −17 for Hf 5d. A shell may have gaps between its marks, so its centre is a mean and needn't be a level. Weight in a distant band can pull a mark far out, and the centre too.", "Densities of states are of both spins, and are converged to about 5%, except beside narrow peaks and in dips. Those at the Fermi level are averaged over about 0.1 eV, so beside a steep edge they take in its tail.", "The rest of the states lies in shells that aren't named, such as most elements' outer s, or in no orbital, as between the atoms. Most metals' empty p shells aren't projected on, so their neighbours' counts and shares take in part of that weight.", "These states are calculated without spin–orbit coupling, which would split Hf 5d, Ir 5d and Pt 5d."], "values": {"filled_shells": {"Hf 5d": {"electrons_per_atom": 2.9, "centre_eV": -3.92, "lower_mark_eV": -6.5, "upper_mark_eV": -1.2}, "Ir 5d": {"electrons_per_atom": 8.0, "centre_eV": -2.97, "lower_mark_eV": -5.8, "upper_mark_eV": -0.8}, "Pt 5d": {"electrons_per_atom": 8.9, "centre_eV": -3.84, "lower_mark_eV": -6.1, "upper_mark_eV": -1.4}}, "states_at_the_fermi_level_per_eV_per_atom": 0.41, "mean_states_per_eV_per_atom_in_ranges_from_the_fermi_level": {"−1.5 to 0 eV": 0.66, "−0.3 to 0 eV": 0.5, "0 to 0.3 eV": 0.29, "0 to 1.5 eV": 0.22}, "shares_at_the_fermi_level_percent": {"Pt 5d": 64, "Ir 5d": 24, "Hf 5d": 5, "the rest": 6}, "states_at_the_fermi_level_per_eV_per_atom_of_its_element": {"Hf 5d": 0.086, "Ir 5d": 0.79, "Pt 5d": 0.42}}, "structure": {"cell": {"a": 5.659, "b": 11.323, "c": 3.977}, "sites": [["Hf", "4g", 0.2438, 0.1225, 0], ["Ir", "2b", 0, 0, 0.5], ["Pt", "2d", 0, 0.5, 0.5], ["Pt", "4g", 0.2504, 0.3755, 0], ["Pt", "4h", 0.0027, 0.7503, 0.5]], "relaxed_in": "r²SCAN", "starting_structure": "a calculated one from the Alexandria database"}, "ground_state": {"method": "r²SCAN", "program": "our DFT code", "energy_above_hull_meV_per_atom": 7, "magnetic_order": "none"}, "notes_on_the_results": {"notes": ["Within 1.5 eV of the Fermi level the density of states, per eV and atom and averaged over about 0.1 eV, is highest (1.20) at the upper end of that range. Within 1.5 eV of the Fermi level it is lowest (0.034) at +0.65 eV."]}, "run_times": {"this_property": ["Our DFT code, r²SCAN single point with density of states (16 atoms, 252 k-points, 1,224-point k-mesh for the density of states): 97 s on 16 vCPUs (Intel Xeon)."]}}